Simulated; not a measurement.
{"formula": "RhPdPt4", "space_group": "Fddd", "property": "electric field gradients and quadrupole couplings", "method": {"name": "r²SCAN", "program": "our DFT code", "known_error": "These runs use our DFT code's usual PAW data, as the ground state did."}, "notes": ["The gradients are for atoms at rest. Vzz is the tensor's principal value of largest size. A coupling is the size of eQVzz/h, for the isotope's tabulated quadrupole moment Q (Stone, IAEA, INDC(NDS)-0833, 2021). A site's number counts its element's sites in the structure's order.", "Spin–orbit coupling is left out, which can move the gradients at and beside Pt. In our tests it moved some heavy elements' by next to nothing, and Bi's in Bi₂Se₃ by over half.", "The gradients are those of the magnetic state, whose order, uneven filling of the orbitals or slight distortion can give a site a gradient or an asymmetry that the structure's symmetry forbids. Where it makes a site's atoms differ, the largest is given. An NQR line leaves out the hyperfine field of that order, which would split it.", "The remaining notes are on the crystal's structure and ground state.", "The magnetic orders were compared without spin–orbit coupling, which is strong on Rh, and can change which is lowest.", "r²SCAN can give a metal moments that are too large, or that the real one lacks, and can choose the wrong order."], "caution": "Some of these results are doubtful; see the notes after them.", "structure": {"origin_choice": 2, "cell": {"a": 5.519, "b": 7.856, "c": 16.618}, "sites": [["Rh", "8a", 0.125, 0.125, 0.125], ["Pd", "8b", 0.125, 0.125, 0.625], ["Pt", "16g", 0.125, 0.125, 0.2911], ["Pt", "16g", 0.125, 0.125, 0.4569]], "relaxed_in": "r²SCAN", "starting_structure": "a calculated one from the Alexandria database"}, "values": {"sites": {"Rh": {"Vzz_1e21_V_per_m2": -1.17, "asymmetry": 0.97}, "Pd": {"Vzz_1e21_V_per_m2": 1.19, "asymmetry": 0.05, "isotope": "105Pd", "quadrupole_coupling_size_MHz": 19.0, "highest_NQR_line_MHz": 5.69}, "Pt1": {"Vzz_1e21_V_per_m2": 1.44, "asymmetry": 0.91, "Vzz_axis": "at 39° to its shortest bond (to Pt)"}, "Pt2": {"Vzz_1e21_V_per_m2": 2.01, "asymmetry": 0.72, "Vzz_axis": "at 35° to its shortest bond (to Rh)"}}}, "ground_state": {"method": "r²SCAN", "program": "our DFT code", "energy_above_hull_meV_per_atom": 14, "magnetic_order": "ferromagnetic"}, "notes_on_the_results": {"notes": ["At Pt1, a coarser mesh of k-points changes the gradient by 13%.", "At Pt2, a coarser mesh of k-points changes the gradient by 9%.", "By Löwdin's projections in our DFT code, Pt1's d orbitals hold 8.93 electrons, and dxy + dx²−y² − (dxz + dyz)/2 − dz² is +0.04, with z along the axis of Vzz; Pt2's d orbitals hold 8.92 electrons, and dxy + dx²−y² − (dxz + dyz)/2 − dz² is +0.06, with z along the axis of Vzz. These counts move charge from anions to cations, so they compare only between sites with like neighbours, and to about 0.03 electron. A positive imbalance makes Vzz more positive, but uneven p orbitals, which aren't counted, often outweigh it.", "The gradient at Pd, Pt1 and Pt2 is what is left of large parts that cancel. In our repeats of gradients over 0.3 × 10²¹ V/m² that passed our other checks, our DFT code's and VASP's sizes differed by over a quarter at 3 of 36 sites of Pd.", "At Rh and Pd, a coarser mesh of k-points may change the gradient by up to a quarter, or by 0.04 × 10²¹ V/m² where it is small.", "We haven't compared a gradient at Pt1 and Pt2 with measurement, so the known error doesn't cover it.", "Where the asymmetry is near 1, Vzz's sign and axis say little."]}, "run_times": {"this_property": ["Our DFT code, r²SCAN single point with electric field gradients (12 atoms, 1,080 k-points, spin-polarised): 92 s on 16 vCPUs (Intel Xeon).", "Our DFT code, r²SCAN single point with electric field gradients on a coarser k-mesh as a check (12 atoms, 495 k-points, spin-polarised): 1.8 min on 16 vCPUs (Intel Xeon).", "Our DFT code, r²SCAN single point (12 atoms, 495 k-points, spin-polarised): 60 s on 16 vCPUs (AMD EPYC).", "Together these used 69 vCPU-minutes."]}}